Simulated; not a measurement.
{"formula": "Zr2ZnGa3", "space_group": "Fmmm", "property": "Bader charges", "method": {"name": "r²SCAN, with Bader's analysis of the density", "program": "our DFT code", "known_error": "In our tests on over 100 crystals, our DFT code's and VASP's mean charges of an element differed by 0.01 e in the median, and by about 0.3 e at most, in perchlorates, where our DFT code's match a calculation with all the electrons."}, "notes": ["A Bader charge is not an oxidation state: in a salt it's usually smaller, and in an alloy it also counts how the atoms share the space.", "Our own script averages the atoms' charges, and gives any maximum of the density on a bond between two like atoms of a non-metal or metalloid to those atoms.", "Electrons between the atoms, as in an electride, count as an atom's unless the density has a maximum there."], "values": {"mean_charges_e": {"Zr": 1.33, "Zn": -0.5, "Ga": -0.72}, "mean_basin_volumes_Å3": {"Zr": 15.6, "Zn": 16.3, "Ga": 18.6}}, "structure": {"cell": {"a": 6.675, "b": 8.456, "c": 14.65}, "sites": [["Zr", "8f", 0.25, 0.25, 0.25], ["Zr", "8g", 0.2485, 0, 0], ["Zn", "8i", 0, 0, 0.3334], ["Ga", "8i", 0, 0, 0.1683], ["Ga", "16m", 0, 0.2475, 0.4161]], "relaxed_in": "r²SCAN", "starting_structure": "a calculated one from the Alexandria database"}, "ground_state": {"method": "r²SCAN", "program": "our DFT code", "energy_above_hull_meV_per_atom": 48, "magnetic_order": "none"}, "run_times": {"this_property": ["Our DFT code, r²SCAN single point with Bader charges (12 atoms, 504 k-points): 24 s on 16 vCPUs (Intel Xeon)."]}}